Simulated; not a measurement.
{"formula": "WNiPt14", "space_group": "P4/mmm", "property": "magnetic ground state among collinear orders", "method": {"name": "r²SCAN", "program": "dft", "known_error": "On metals of V to Ni other than oxides and halides in our tests, it told rightly whether a magnet has a net moment or is an antiferromagnet in 82 of 96, made strong magnets' net moments 14% too large on average, and gave moments to 13 of 22 that have no magnetic order. Its competing phases and elements may have used any of our builds. Put on one zero, their energies agreed within 0.13 meV per atom in nine of ten, but about one magnetic run in fifty ended in another state."}, "notes": ["The moments are spins alone, and a site's is that within a sphere whose radius is about 0.4 of its atom's shortest bond.", "A label such as Pt4 counts that element's sites, in the structure's order.", "The values with spin–orbit coupling rest on a further run, with no atom moved and the spins started along c. All the others leave it out.", "Plain r²SCAN's moments in the antiferromagnetic metals that we tested were about right where the measured ones are large, but 1 to 2 μB too high where those are about 2 μB or less. Plain r²SCAN also gives moments, small or large, to many metals that have no magnetic order."], "caution": "Some of these results are doubtful; see the notes after them.", "structure": {"cell": {"a": 5.537, "c": 7.855}, "sites": [["W", "1a", 0, 0, 0], ["Ni", "1c", 0.5, 0.5, 0], ["Pt", "1b", 0, 0, 0.5], ["Pt", "1d", 0.5, 0.5, 0.5], ["Pt", "2e", 0, 0.5, 0.5], ["Pt", "2f", 0, 0.5, 0], ["Pt", "8r", 0.2497, 0.2497, 0.2404]], "relaxed_in": "r²SCAN", "starting_structure": "a calculated one from the Alexandria database"}, "values": {"magnetic_order": "antiferromagnetic", "kind_of_order_is_decided_in_this_method": true, "net_moment_μB_per_formula_unit": 0.0, "site_moments_μB": {"W": [0.03, -0.03], "Ni": [1.14, -1.14], "Pt4": [0.05, -0.05], "Pt5": [0.06, -0.06]}, "with_spin_orbit": {"sizes_of_spin_moments_μB": {"Ni": 1.1}}, "without_it_on_the_same_k_points": {"sizes_of_spin_moments_μB": {"Ni": 1.15}}, "list_of_orders": [{"order": "the ground state's order (spins opposed in none of the Ni–Ni pairs at 5.54 Å and all at 7.83 Å)", "energy_meV_per_magnetic_atom": -16.5}, {"order": "spins opposed in half of the Ni–Ni pairs at 5.54 Å and none at 7.83 Å", "energy_meV_per_magnetic_atom": -12.8}, {"order": "spins opposed in all of the Ni–Ni pairs at 5.54 Å and all at 7.83 Å", "energy_meV_per_magnetic_atom": -8.6}, {"order": "parallel spins", "energy_meV_per_magnetic_atom": 0}]}, "ground_state": {"method": "r²SCAN", "program": "dft", "energy_above_hull_meV_per_atom": 21}, "notes_on_the_results": {"notes": ["By their coarse meshes of k-points, the list's energies can be several meV off.", "Spins are parallel out to 7.83 Å, and opposed in all of the Ni–Ni pairs at 7.86 Å and in all at 9.61 Å. The spins form alternating (001) layers, 7.9 Å apart.", "This is the lowest state found from seven collinear starts. The list's distances and energies, per Ni, are from rougher runs with fewer k-points, on the structure relaxed from parallel spins. With the two compared states relaxed and with the full k-points, this state lies 19.9 meV per Ni below parallel spins. The list leaves out further states, from +11.5 up."]}}